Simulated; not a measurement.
{"formula": "KMgInI4", "space_group": "P2_1/m", "property": "relaxed structure and formation energy", "method": {"name": "r²SCAN+rVV10", "program": "our DFT code"}, "notes": ["A learned potential took the relaxation's first steps, and DFT finished it. No distortion of lower symmetry was looked for, except any that an order of spins or orbitals brings, so the crystal may be unstable against one.", "The values with spin–orbit coupling rest on a further run, with no atom moved. All the others leave it out. In our tests on six compounds, our DFT code and VASP differed by 0.01 eV per atom on average in the coupling's effect on the formation energy.", "The hull is built from a list of measured and predicted phases of these elements, in the same method. Most of those were relaxed by a learned potential and then loosely by DFT, which in a few left the potential's cell as it was.", "A label such as I1 counts that element's sites, in the structure's order.", "The formation energy is relative to bcc K, hcp Mg, fcc In and solid I₂.", "Our list of phases has no other structure of this formula, so none was compared.", "The gap of a halide in r²SCAN+rVV10 is typically 25 to 35% too narrow, by our tests."], "structure": {"cell": {"a": 7.814, "b": 8.081, "c": 9.485, "beta": 107.59}, "sites": [["K", "2e", 0.2459, 0.25, 0.0617], ["Mg", "2e", 0.7733, 0.25, 0.6924], ["In", "2e", 0.2252, 0.25, 0.5537], ["I", "2e", 0.5732, 0.25, 0.8813], ["I", "2e", 0.5784, 0.25, 0.4029], ["I", "4f", -0.0089, 0.0073, 0.2432]], "relaxed_in": "r²SCAN+rVV10", "before_relaxation": {"source": "a calculated one from the Alexandria database", "space_group": "P2_1/m", "cell": {"a": 8.063, "b": 8.398, "c": 9.716, "beta": 107.5}, "sites": [["K", "2e", 0.2437, 0.25, 0.0585], ["Mg", "2e", 0.7684, 0.25, 0.69], ["In", "2e", 0.2254, 0.25, 0.5512], ["I", "2e", 0.567, 0.25, 0.8722], ["I", "2e", 0.5679, 0.25, 0.4082], ["I", "4f", 0.0049, 0.003, 0.2472]]}}, "values": {"formation_energy_eV_per_atom": -1.112, "energy_above_hull_meV_per_atom": 45, "cohesive_energy_eV_per_atom": 2.71, "band_gap_eV": 3.35, "gap_is_direct": false, "least_direct_gap_eV": 3.52, "density_g_per_cm3": 3.99, "volume_Å3_per_atom": 40.78, "magnetic_order": "none", "formation_energy_with_spin_orbit_eV_per_atom": -1.094, "band_gap_with_spin_orbit_eV": 3.27, "least_direct_gap_with_spin_orbit_eV": 3.44, "dimensions_of_bonding": 3, "is_polar": false, "nearest_neighbours_Å": {"Mg–I": 2.71, "In–I": 3.46, "K–I": 3.48}, "neighbours": {"K": "8 I (6 at 3.48 to 3.59 and 2 at 4.26 Å) and 1 Mg at 4.25 Å [1 more I at 5.01 Å]", "Mg": "4 I (2 at 2.71 and 2 at 2.72 Å) [MgI₄ tetrahedron, angles 100 to 114°]", "In": "6 I at 3.46 to 3.59 Å [InI₆ trigonal prism; 2 more I at 4.30 Å]", "I1": "1 Mg at 2.71 Å, 1 In at 3.46 Å and 3 K (1 at 3.48 and 2 at 4.26 Å)", "I2": "1 Mg at 2.71 Å, 1 In at 3.47 Å and 1 K at 3.48 Å", "I3": "1 Mg at 2.72 Å, 2 In at 3.55 and 3.59 Å and 2 K at 3.58 and 3.59 Å"}, "lowest_mixture_of_other_formulas": [{"formula": "KMgI3", "space_group": "Pnma", "share_of_atoms": 0.714, "formation_energy_eV_per_atom": -1.411, "structure_is_from": "Alexandria"}, {"formula": "InI", "space_group": "Cmcm", "share_of_atoms": 0.286, "formation_energy_eV_per_atom": -0.522, "structure_is_from": "the Materials Project"}], "energy_above_that_mixture_meV_per_atom": 45}, "notes_on_the_results": {"notes": ["Through its 4 I, Mg shares edges with 2 In, and corners with 2 In. Through its 6 I, In shares edges with 2 Mg and 2 In, and corners with 2 Mg. That count leaves out K.", "No moments survive from a start with parallel spins.", "The band gap is indirect, from a point near k = (0, 0.33, 0.5) to a point near k = (0.46, 0.38, 0.01). The least direct gap lies at a point near k = (0.03, 0.36, −0.51). Here k is in the reciprocal axes of the conventional cell."], "on_the_method": {"known_error": "On compounds with a large volume per atom in our tests, it missed measured formation enthalpies by 0.06 eV per atom and volumes by 1.7% on average. Its competing phases and elements may have used any of our builds. Put on one zero, their energies agreed within 0.13 meV per atom in nine of ten, but about one magnetic run in fifty ended in another state."}}, "run_times": {"relaxation_and_ground_state": ["The learned potential PET-MAD, first guess at the structure, which DFT may not use (14 atoms): 8 s on 4 vCPUs (Intel Xeon).", "Our DFT code, r²SCAN+rVV10 single point (14 atoms, 3×3×3 k-mesh, spin-polarised): 11 s on 16 vCPUs (Intel Xeon).", "Our DFT code, r²SCAN+rVV10 single point (14 atoms, 12 k-points): 21 s on 4 vCPUs (Intel Xeon).", "Our DFT code, r²SCAN+rVV10 relaxation, 2 runs (14 atoms): 12 s (72 k-points, 2 steps) and 32 s (3×3×3 k-mesh, 9 steps) on 16 vCPUs (Intel Xeon).", "Our DFT code, r²SCAN+rVV10 single point with band energies, 3 runs (14 atoms, 3×3×3 k-mesh): from 8 s (bands at 51 k-points) to 25 s (bands at 57 k-points) on 16 vCPUs, summing to 56 s.", "Our DFT code, r²SCAN+rVV10+SOC single point with band energies (14 atoms, 12 k-points, bands at 15 k-points): 30 s on 16 vCPUs (Intel Xeon).", "Together these used 40 vCPU-minutes."]}}